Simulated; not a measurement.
{"formula": "Y2FeNi", "space_group": "Amm2", "property": "plasma frequency and Fermi velocity", "method": {"name": "r²SCAN", "program": "The DFT code and BoltzTraP2 26.3.1", "known_error": "In our tests on 28 metals, its plasma frequencies missed the measured ones by 13% in the median and were mostly too high, most of all in the magnets Fe and FeSn, at 1.7 and 2.6 times the measured."}, "notes": ["BoltzTraP2 interpolated the bands from 540 irreducible k-points. The sums over the Fermi surface are at 300 K, without spin–orbit coupling. The plasma frequency is Drude's, unscreened. All electrons are taken to have one mean free path λ, which isn't calculated. Correlations that make electrons heavier are left out.", "These are the figures of the magnetic order that is given, and can change much with that order.", "The remaining notes are on the crystal's structure and ground state.", "r²SCAN puts the magnetic metals Cr, Fe and Co too low in energy beside many of their compounds, so one that has been made can seem unstable, most of all where that element is among its competing phases.", "r²SCAN can give a metal moments that are too large, or that the real one lacks, and can choose the wrong order."], "structure": {"cell": {"a": 3.917, "b": 4.09, "c": 10.647}, "sites": [["Y", "2a", 0, 0, 0], ["Y", "2b", 0.5, 0, 0.2902], ["Fe", "2a", 0, 0, 0.7014], ["Ni", "2b", 0.5, 0, 0.5842]], "relaxed_in": "r²SCAN", "starting_structure": "a calculated one from the Alexandria database"}, "values": {"plasma_frequency_eV": 2.27, "rms_fermi_velocity_1e5_m_per_s": 2.71, "resistivity_times_mean_free_path_1e-16_ohm_m2": 29.8, "lowest_plasma_frequency_eV": 1.16, "highest_plasma_frequency_eV": 3.13, "resistivity_times_mean_free_path_along_best_axis_1e-16_ohm_m2": 16.0, "resistivity_times_mean_free_path_along_worst_axis_1e-16_ohm_m2": 94.2}, "ground_state": {"method": "r²SCAN", "program": "dft", "energy_above_hull_meV_per_atom": 85, "magnetic_order": "antiferromagnetic"}, "notes_on_the_results": {"notes": ["The plasma frequency is 3.13 eV along a, 2.09 along b and 1.16 along c, with a root mean square of 2.27. On their own k-mesh, these sums have 0.58 states per eV and atom at the Fermi level.", "The resistivity times λ is 16.0 × 10⁻¹⁶ Ω m² along a, 36.3 along b and 94.2 along c, with a harmonic mean of 29.8."]}, "run_times": {"this_property": ["r²SCAN single point with band energies, 5 runs (8 atoms, 1,248 k-points, spin-polarised): from 24 s (bands at 225 k-points) to 55 s (bands at 540 k-points) on 16 vCPUs (AMD EPYC), summing to 3.6 min.", "BoltzTraP2, band interpolation and Boltzmann transport, 3 runs (8 atoms, 12 bands): from 4 s (90 irreducible k-points) to 6 s (540 irreducible k-points) on 4 vCPUs (Intel Xeon), summing to 15 s.", "Together these used 58 vCPU-minutes."]}}